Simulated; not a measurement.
{"formula": "Y2MgIn", "space_group": "Fm-3m", "property": "Bader charges", "method": {"name": "r²SCAN, with Bader's analysis of the density", "program": "our DFT code", "known_error": "In our tests on over 100 crystals, our DFT code's and VASP's mean charges of an element differed by 0.01 e in the median, and by about 0.3 e at most, in perchlorates, where our DFT code's match a calculation with all the electrons."}, "notes": ["A Bader charge is not an oxidation state: in a salt it's usually smaller, and in an alloy it also counts how the atoms share the space.", "Our own script averages the atoms' charges, and gives any maximum of the density on a bond between two like atoms of a non-metal or metalloid to those atoms.", "Electrons between the atoms, as in an electride, count as an atom's unless the density has a maximum there."], "structure": {"cell": {"a": 7.52}, "sites": [["Y", "8c", 0.25, 0.25, 0.25], ["Mg", "4a", 0, 0, 0], ["In", "4b", 0.5, 0.5, 0.5]], "relaxed_in": "r²SCAN", "starting_structure": "a calculated one from the Open Quantum Materials Database"}, "values": {"mean_charges_e": {"Y": 1.25, "Mg": -0.05, "In": -2.45}, "mean_basin_volumes_Å3": {"Y": 20.4, "Mg": 21.6, "In": 44.0}}, "ground_state": {"method": "r²SCAN", "program": "our DFT code", "energy_above_hull_meV_per_atom": 0, "magnetic_order": "none"}, "run_times": {"this_property": ["Our DFT code, r²SCAN single point with Bader charges (4 atoms, 2,000 k-points): 9 s on 4 vCPUs (AMD EPYC)."]}}